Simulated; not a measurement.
{"material": "amorphous SiO₂/largely crystalline HfO₂ with an oxide layer of 50% Li and 50% Mg", "family": "dipole layers between amorphous silica and largely crystalline hafnia", "design": {"dopant": "Li", "codopant": "Mg", "share": 50}, "added_cations_1e14_per_cm2": {"Li": 3.63, "Mg": 3.63}, "method": "Learned potentials made this structure. NEP89 quenched the two films, and PET-MAD relaxed them, and then, with every mass set to 25 u, melted the middle of the stack at 5000 K, held it at 3200 K for 4.5 ps, cooled it to 1400 K in 9 ps and then to 100 K, and relaxed it. r²SCAN at 500 eV (PAW, Γ point, dipole correction) then relaxed it for up to 12 steps, towards 0.12 eV/Å. Atoms tagged 0 stayed where the potentials put them, and those tagged 2 moved as one body. The undoped stacks' and crystalline oxides' values were calculated beforehand in the DFT code, with the same PAW files. A threshold shift is the vacuum step of a blank, which is the same stack with a layer of HfO₂, less this stack's.", "check_against_measurements": "This method missed its check: for six elements, differences between mean shifts were 0.32 V off, where 0.25 was allowed and predicting no change gives 0.44. That supports a large change's direction, and not its size. The other quantities are unchecked. No measured shift was compared for Li.", "limits": "There is no silicon channel, gate metal or fixed charge, and the layer was put at the interface by hand. The potentials have no explicit long-range electrostatics. PET-MAD's energies favour large dipoles more than r²SCAN's do, so it probably exaggerates differences between layers. The slab's free faces can set its gap. The melt's height is fixed by an assumed volume for each oxide, which the added thickness mostly repeats.", "note": "This is one small glass. Its step scatters from glass to glass by 0.6 to 1.2 V, depending on the layer, so only the mean of many is a prediction. A state's shares are as the DFT code divides it among the atoms, and another division would give other shares.", "zero_of_the_shifts": "The blank only adds HfO₂ to HfO₂, which should shift nothing, yet its vacuum step lies 0.26 ± 0.05 V from that of the stack with no layer, for an unknown cause. So the zero of these shifts is unsure by about that much, and those from the blank were mostly more negative than the measured ones.", "threshold_shift_of_all_cells_V": {"mean": -0.678, "standard_error": 0.085, "cells": 128, "mean_from_the_stack_with_no_layer": -0.414}, "r2SCAN": {"vacuum_step_hafnia_less_silica_eV": -1.296, "slab_gap_eV": 3.888, "highest_filled_state_shares": {"O": 0.93, "Si": 0.0, "Hf": 0.07, "Mg": 0.0, "Li": 0.0}, "lowest_empty_state_shares": {"O": 0.41, "Si": 0.0, "Hf": 0.59, "Mg": 0.0, "Li": 0.0}, "threshold_shift_V": -0.384, "largest_force_left_eV_per_angstrom": 0.074, "dopants": {"Li": {"effective_coordination_number": 3.18, "oxygen_bond_angstrom": 1.961, "share_of_its_oxygens_on_Si": 0.69, "share_of_its_oxygens_on_Hf": 0.31}, "Mg": {"effective_coordination_number": 3.95, "oxygen_bond_angstrom": 2.006, "share_of_its_oxygens_on_Si": 0.85, "share_of_its_oxygens_on_Hf": 0.38}}, "Si_O_Si_bridges": 41, "oxygens_on_one_Si": 14, "O_O_bonds": 0}, "structure_from_the_learned_potentials": {"cell_angstrom": [10.5, 10.5, 28.0], "elements": "O O Si O O Si O Si Si O O O Si O O O O O O O O O O Si O O O O O Si Si O Si Si O O O O Si O O O O Si Si O Si Si Si O O Si Si O Si O O O Si O O O Si O Si O O Si O O O Si O O Hf O O O Hf O Hf O O O O O O Hf O O Hf O O O O O Hf O Hf O Hf O Hf O Hf Hf O Hf Hf Hf O Hf O O Hf O O Hf O Hf O Hf O O O O O O O O Hf Hf O Hf O O O O Hf O Hf O O O Mg O Mg Li Li O O Li O Mg Mg O O Li", "tags": "10111001000001111011110001100110010111100010001010000010110100100001101012122121121112211211112112221122221222212121212211221221111211122221121211111111111111", "positions_angstrom": [[6.314, 6.684, 11.019], [4.267, 9.809, 8.914], [0.806, 2.467, 12.322], [9.864, 0.718, 16.003], [0.241, 2.158, 13.833], [1.011, 0.326, 6.867], [6.202, 9.382, 6.994], [8.039, 8.625, 13.175], [4.406, 6.244, 7.335], [1.91, 1.123, 5.765], [3.037, 5.492, 7.726], [6.726, 3.792, 5.306], [10.164, 8.204, 6.754], [0.975, 6.367, 10.3], [1.352, 7.493, 14.045], [3.117, 1.098, 10.182], [7.767, 3.138, 11.746], [7.624, 4.59, 7.724], [2.305, 9.025, 10.509], [6.9, 1.898, 14.493], [2.353, 1.874, 12.413], [10.107, 1.851, 11.38], [8.337, 10.475, 7.984], [10.288, 6.881, 9.295], [7.386, 8.302, 9.033], [1.825, 3.957, 9.44], [7.594, 8.713, 11.628], [5.408, 3.419, 7.588], [9.9, 5.67, 8.289], [3.752, 1.401, 11.661], [6.204, 3.617, 11.737], [10.489, 1.35, 7.572], [3.357, 1.663, 6.292], [1.772, 4.944, 10.724], [8.288, 2.269, 6.652], [1.017, 4.051, 11.886], [6.032, 4.516, 13.112], [2.735, 5.36, 14.819], [7.545, 7.56, 10.482], [9.252, 4.658, 5.802], [2.946, 2.609, 7.573], [0.332, 9.541, 6.141], [3.168, 5.616, 11.107], [2.288, 4.052, 7.901], [7.985, 3.82, 6.334], [8.599, 2.178, 9.288], [8.518, 1.91, 10.915], [4.647, 9.438, 7.373], [2.761, 10.148, 9.504], [0.233, 6.815, 6.119], [1.908, 10.267, 8.091], [6.268, 4.406, 8.577], [8.918, 1.454, 7.89], [4.84, 5.424, 5.97], [0.643, 1.042, 14.992], [10.433, 8.205, 8.368], [3.832, 7.197, 13.198], [6.116, 4.12, 10.147], [7.622, 9.087, 7.647], [9.028, 6.93, 10.338], [4.16, 0.255, 6.52], [5.475, 5.844, 8.544], [0.188, 8.563, 14.468], [4.175, 7.852, 7.126], [10.364, 5.351, 6.757], [8.543, 8.26, 6.594], [1.026, 4.237, 6.9], [2.88, 6.975, 14.527], [4.906, 2.619, 11.756], [4.233, 2.712, 5.376], [7.478, 0.735, 11.188], [5.255, 3.833, 5.991], [0.405, 4.539, 19.065], [6.713, 0.92, 22.634], [7.715, 2.326, 18.747], [6.716, 4.419, 22.644], [1.462, 0.918, 22.634], [0.068, 8.094, 18.976], [2.757, 9.66, 22.265], [6.577, 2.586, 17.135], [6.645, 5.928, 18.552], [9.483, 2.668, 20.875], [8.182, 0.264, 18.285], [4.414, 9.759, 17.723], [0.381, 0.718, 19.009], [9.154, 7.92, 22.686], [6.761, 6.166, 20.682], [2.446, 3.671, 15.761], [4.492, 3.225, 15.98], [6.758, 9.67, 20.677], [9.485, 4.673, 17.256], [2.948, 1.444, 18.535], [1.463, 9.73, 17.153], [3.345, 7.876, 15.73], [6.762, 2.676, 20.68], [8.057, 4.657, 15.756], [7.598, 7.351, 16.004], [1.51, 6.164, 20.682], [2.76, 2.664, 22.268], [6.714, 7.921, 22.635], [6.29, 9.717, 18.412], [7.962, 4.39, 18.752], [8.009, 9.666, 22.26], [4.23, 9.662, 20.875], [0.096, 0.918, 21.161], [8.01, 2.666, 22.265], [5.854, 7.84, 19.054], [8.01, 6.167, 22.267], [2.758, 6.162, 22.27], [0.095, 7.917, 21.161], [3.903, 7.914, 22.692], [4.531, 2.716, 18.02], [3.908, 4.412, 22.694], [0.605, 3.52, 16.517], [5.344, 7.914, 21.164], [8.378, 6.628, 17.69], [4.232, 6.164, 20.881], [2.656, 9.83, 18.687], [1.461, 7.914, 22.637], [0.098, 4.417, 21.165], [5.298, 4.34, 19.001], [1.297, 6.555, 18.547], [9.154, 0.914, 22.686], [9.481, 9.668, 20.869], [5.977, 6.407, 16.673], [3.902, 0.909, 22.688], [1.512, 2.674, 20.681], [2.845, 7.767, 18.652], [0.417, 6.073, 16.909], [5.696, 1.14, 19.065], [6.436, 3.582, 15.237], [5.349, 4.416, 21.168], [9.506, 2.641, 18.011], [1.09, 2.642, 18.417], [2.775, 3.849, 17.765], [4.234, 2.666, 20.881], [1.508, 9.665, 20.678], [9.158, 4.415, 22.688], [5.344, 0.914, 21.162], [7.261, 7.357, 13.926], [10.053, 9.808, 17.684], [1.465, 4.416, 22.643], [9.634, 8.385, 13.241], [9.482, 6.167, 20.878], [2.598, 7.509, 11.628], [7.588, 9.963, 13.907], [6.478, 0.743, 12.914], [2.786, 9.671, 15.705], [4.274, 7.715, 17.269], [0.953, 10.026, 14.386], [2.059, 1.6, 15.567], [5.954, 10.209, 10.58], [4.69, 0.197, 12.177], [7.884, 0.454, 15.55], [5.688, 6.526, 12.913], [9.741, 8.461, 15.834], [7.08, 9.176, 16.592], [4.828, 5.818, 10.321]]}, "structure_after_r2SCAN": {"cell_angstrom": [10.5, 10.5, 28.0], "elements": "O O Si O O Si O Si Si O O O Si O O O O O O O O O O Si O O O O O Si Si O Si Si O O O O Si O O O O Si Si O Si Si Si O O Si Si O Si O O O Si O O O Si O Si O O Si O O O Si O O Hf O O O Hf O Hf O O O O O O Hf O O Hf O O O O O Hf O Hf O Hf O Hf O Hf Hf O Hf Hf Hf O Hf O O Hf O O Hf O Hf O Hf O O O O O O O O Hf Hf O Hf O O O O Hf O Hf O O O Mg O Mg Li Li O O Li O Mg Mg O O Li", "tags": "10111001000001111011110001100110010111100010001010000010110100100001101012122121121112211211112112221122221222212121212211221221111211122221121211111111111111", "positions_angstrom": [[6.421, 6.688, 11.005], [4.267, 9.809, 8.914], [0.918, 2.641, 12.224], [10.202, 1.034, 15.907], [0.321, 2.351, 13.717], [1.011, 0.326, 6.867], [6.202, 9.382, 6.994], [8.308, 8.884, 12.939], [4.406, 6.244, 7.335], [1.91, 1.123, 5.765], [3.037, 5.492, 7.726], [6.726, 3.792, 5.306], [10.164, 8.204, 6.754], [1.033, 6.441, 10.223], [1.675, 7.862, 13.554], [3.272, 1.198, 10.137], [7.93, 3.34, 11.669], [7.624, 4.59, 7.724], [2.297, 9.203, 10.562], [7.21, 2.154, 14.402], [2.462, 2.054, 12.31], [10.242, 2.002, 11.276], [8.337, 10.475, 7.984], [10.288, 6.881, 9.295], [7.386, 8.302, 9.033], [1.903, 4.01, 9.465], [7.598, 8.863, 11.484], [5.408, 3.419, 7.588], [9.9, 5.67, 8.289], [3.873, 1.509, 11.633], [6.347, 3.736, 11.729], [10.489, 1.35, 7.572], [3.357, 1.663, 6.292], [1.853, 5.077, 10.693], [8.288, 2.269, 6.652], [1.089, 4.232, 11.873], [6.233, 4.697, 13.067], [2.956, 5.754, 14.585], [7.6, 7.59, 10.458], [9.252, 4.658, 5.802], [2.946, 2.609, 7.573], [0.332, 9.541, 6.141], [3.225, 5.774, 11.106], [2.288, 4.052, 7.901], [7.985, 3.82, 6.334], [8.599, 2.178, 9.288], [8.631, 2.04, 10.922], [4.647, 9.438, 7.373], [2.799, 10.246, 9.501], [0.233, 6.815, 6.119], [1.908, 10.267, 8.091], [6.268, 4.406, 8.577], [8.918, 1.454, 7.89], [4.84, 5.424, 5.97], [0.942, 1.346, 14.85], [10.433, 8.205, 8.368], [4.187, 7.499, 13.067], [6.127, 4.13, 10.138], [7.622, 9.087, 7.647], [9.075, 6.955, 10.374], [4.16, 0.255, 6.52], [5.475, 5.844, 8.544], [0.465, 8.902, 14.002], [4.175, 7.852, 7.126], [10.364, 5.351, 6.757], [8.543, 8.26, 6.594], [1.026, 4.237, 6.9], [3.138, 7.351, 14.312], [5.071, 2.704, 11.869], [4.233, 2.712, 5.376], [7.606, 0.894, 11.334], [5.255, 3.833, 5.991], [0.815, 5.197, 18.876], [7.117, 1.588, 22.456], [8.123, 3.0, 18.606], [7.12, 5.087, 22.466], [1.866, 1.586, 22.456], [0.405, 8.72, 18.809], [3.162, 10.328, 22.087], [6.936, 3.165, 17.022], [7.032, 6.58, 18.33], [9.887, 3.336, 20.697], [8.58, 0.943, 18.328], [4.858, 10.356, 17.472], [0.755, 1.42, 18.892], [9.559, 8.588, 22.508], [7.165, 6.834, 20.504], [2.827, 4.068, 15.529], [4.868, 3.691, 15.785], [7.162, 10.338, 20.499], [9.862, 5.255, 17.008], [3.325, 2.053, 18.365], [1.805, 10.348, 17.073], [3.436, 8.281, 15.548], [7.166, 3.344, 20.502], [8.44, 5.006, 15.552], [8.013, 8.003, 15.76], [1.914, 6.832, 20.504], [3.164, 3.332, 22.09], [7.118, 8.589, 22.457], [6.71, 10.367, 18.269], [8.371, 5.039, 18.554], [8.414, 10.334, 22.082], [4.634, 10.33, 20.697], [0.5, 1.586, 20.982], [8.414, 3.334, 22.086], [6.289, 8.498, 18.887], [8.414, 6.835, 22.089], [3.163, 6.83, 22.092], [0.499, 8.585, 20.983], [4.307, 8.582, 22.514], [4.921, 3.332, 17.865], [4.312, 5.08, 22.516], [1.017, 4.073, 16.32], [5.748, 8.582, 20.986], [8.765, 7.175, 17.384], [4.636, 6.832, 20.703], [3.141, 10.438, 18.487], [1.866, 8.582, 22.459], [0.503, 5.085, 20.987], [5.691, 4.998, 18.807], [1.667, 7.188, 18.334], [9.559, 1.582, 22.507], [9.886, 10.336, 20.691], [6.333, 7.102, 16.493], [4.307, 1.577, 22.51], [1.916, 3.342, 20.503], [3.242, 8.385, 18.465], [0.818, 6.666, 16.712], [6.041, 1.766, 18.914], [6.84, 3.909, 15.078], [5.753, 5.084, 20.99], [9.907, 3.26, 17.816], [1.491, 3.321, 18.256], [3.172, 4.418, 17.526], [4.639, 3.334, 20.703], [1.912, 10.333, 20.5], [9.562, 5.083, 22.51], [5.748, 1.582, 20.984], [7.699, 7.55, 13.72], [10.414, 10.518, 17.773], [1.87, 5.084, 22.464], [9.924, 8.922, 12.73], [9.887, 6.835, 20.7], [2.712, 7.695, 11.636], [7.76, 10.096, 13.837], [6.508, 0.926, 12.983], [2.908, 10.052, 15.487], [4.627, 8.29, 16.978], [1.258, 10.342, 14.211], [2.346, 2.009, 15.306], [6.227, 10.216, 10.72], [4.769, 0.297, 12.202], [8.321, 0.783, 15.284], [5.987, 6.724, 12.911], [9.975, 8.631, 15.254], [7.681, 9.821, 16.557], [4.888, 5.895, 10.36]]}, "run_times": ["melt and quench of 2 cells with the learned potential PET-MAD, 64 runs (158 atoms): 2,810 to 4,881 s each on 4 vCPUs (AMD EPYC, Intel Xeon).", "r²SCAN relaxation, 128 runs (158 atoms): 86 to 916 s each on 16 vCPUs (AMD EPYC, Intel Xeon).", "HSE06 single point, 4 runs (158 atoms): 367 to 1,049 s each on 16 vCPUs (AMD EPYC, Intel Xeon)."]}